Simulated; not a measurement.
{"material": "amorphous SiO₂", "defect": "Te in place of Si", "method": "These results are calculated by density functional theory, in the hybrid HSE06 unless a key names another functional. The film is modelled by 6 periodic cells, with no surface, which were chosen from 12 for a low energy, a wide gap and few dangling bonds. First the learned potential PET-MAD-S 1.6 quenched them from the melt at about 80 K/ps, with springs to keep hot anions from pairing. r²SCAN then aged each by keeping whichever of over 100 local disturbances lowered it, and r²SCAN+rVV10 relaxed it to zero stress. Plain r²SCAN then relaxed its atoms once more. Each site is a random Si atom of a cell. The film only relaxes about the defect, and isn't melted or annealed with it, so an impurity that was there during growth may be bonded otherwise. Our plane-wave PAW DFT code relaxed each charge at fixed volume and spin, first in r²SCAN (500 eV) from distorted starts and from the neighbouring charges' structures, and then in HSE06 (450 eV) from the best of those, at the k-point (¼, ¼, ¼), with Γ too for the band edges. Spin–orbit coupling and zero-point motion are left out. Charged cells have Kumagai and Oba's correction, and vertical levels that of Gake et al., both in our own code, with the film's dielectric constants from perturbation theory in r²SCAN, at Γ in one to three of its cells.", "known_error": "In our tests, mostly on vacancies, H and main-group guests in oxides and nitrides, a site's thermodynamic level in HSE06 moved by 0.05 eV in VASP at the same structures (root mean square), by 0.2 in a cell four times as large, and by 0.2 with 60% more starts, which moved a mean of six sites by 0.1. Most hardly moved, and a few by 1 eV or more. Those starts moved HSE06's vertical levels by 0.4 eV, and formation energies in both HSE06 and r²SCAN by 0.2, apart from two sites in Si₃N₄. Where we compared them, HSE06's gaps of such cells lay from about 1.5 eV under measured ones (SiO₂ and AlN) to about 1 over (Nb₂O₅), so whether a level near an edge is in a real film's gap isn't settled.", "check_against_measurements": "In HSE06, eleven vertical levels in amorphous oxides were 0.9 eV from measured absorption, photoemission and detrapping energies (root mean square), which misses our bar of 0.6, though an absorption also has the attraction that these leave out. The error in a change was 1.2 eV, against 2.1 for predicting none. HSE06's thermodynamic levels in two silicate glasses failed against redox potentials in melts: under 80% of pairs were in order, and changes were worse than predicting none. A melt compensates each charge and these cells don't, and the errors follow the defect's charge, by about 1 eV for each unit.", "warnings": ["Some of these results are doubtful; see the notes after them."], "definitions": "A level is the Fermi level at which two relaxed charges are equal in energy, whatever barrier lies between them. A vertical level keeps the atoms of its first charge, and has no attraction between electron and hole. Each method's edges are its own highest filled and lowest empty levels of the same cell with nothing added. They can be tail states, and they and the film's own traps can lie on the miscoordinated atoms that a fast quench leaves. U is the level at which a charge gains an electron less that at which it loses one. It is given only at sites where every carrier is on or beside the defect, and the spin on the Te changes in both steps with no bond between anions made or broken, so its mean needn't be the difference of the mean levels. A carrier counts as spread if under about half of it lies in a sphere of 15 atoms' volume. So small a cell can't hold a shallow, hydrogen-like state. A state with no unpaired electron is spin-restricted. Each method has its own state of each charge, which is the lowest that it found, except that one with a spread carrier has to be 0.7 eV lower to count, and one with a carrier trapped elsewhere 0.5 eV. Charges that weren't tried can be lower, as the film itself can trap further carriers. A bond is any contact within 0.45 Å of the covalent radii's sum that no third atom bridges at over 80°. Formation energies have the Fermi level at the method's own valence edge, and exchange atoms with trigonal Te and Si. They leave out what the glass itself gained, where undoing the defect shows a gain. If the Te held all the change, its formal valence would be the charge plus 4. An atom's spin or share is that in its Voronoi cell.", "charges_tried": ["+2", "+1", "0", "−1"], "site": "6 of 6", "place_angstrom": [11.22, 7.31, 8.96], "bonds_of_the_Si_that_was_there_in_r2scan": "O at 1.60, O at 1.61, O at 1.61, O at 1.63 Å", "the_host_cells_atoms_by_number_of_bonds_in_r2scan": {"O": {"2": 72}, "Si": {"4": 36}}, "structure_before_relaxing_made_from_the_r2scan_host": {"lattice_angstrom": [[11.895, -0.315, -0.535], [-0.315, 11.763, -0.245], [-0.535, -0.245, 11.568]], "positions_angstrom": {"O1": [7.01, 2.31, 7.44], "O2": [3.79, 7.68, 5.48], "O3": [6.27, 6.72, 5.61], "O4": [5.13, 6.77, 0.76], "O5": [3.93, 9.84, 2.13], "O6": [6.2, 2.15, 0.77], "O7": [4.77, 0.91, 2.58], "O8": [8.99, 0.63, 6.83], "O9": [10.83, 5.07, 5.82], "O10": [11.4, 1.51, 8.77], "O11": [4.18, 3.23, 3.4], "O12": [0.66, 2.2, 5.0], "O13": [10.05, 10.08, 6.47], "O14": [0.04, 6.63, 8.41], "O15": [2.13, 10.5, 0.28], "O16": [8.41, 5.44, 6.81], "O17": [2.08, 1.24, 6.97], "O18": [3.14, 10.77, 6.29], "O19": [2.69, 3.73, 0.5], "O20": [10.22, 3.77, 8.01], "O21": [8.09, 3.7, -0.16], "O22": [11.34, 9.87, 0.41], "O23": [8.19, 1.07, -0.55], "O24": [7.39, 6.51, 1.95], "O25": [7.14, 1.1, 5.07], "O26": [2.71, 5.65, 10.67], "O27": [1.07, 5.8, 0.58], "O28": [11.13, 7.71, 5.82], "O29": [10.66, 0.18, 4.89], "O30": [2.34, 1.82, 2.39], "O31": [4.39, 5.68, 4.0], "O32": [10.57, 6.44, 10.13], "O33": [2.72, 7.92, 7.86], "O34": [10.15, 0.17, 10.63], "O35": [3.76, 1.35, 0.21], "O36": [8.92, 3.07, 5.81], "O37": [5.31, 3.92, 5.64], "O38": [3.78, 5.61, 7.1], "O39": [8.96, 4.37, 2.26], "O40": [5.44, 11.28, 0.52], "O41": [9.53, -0.34, 1.28], "O42": [0.64, 4.11, 9.96], "O43": [2.88, 8.02, 0.55], "O44": [6.59, 4.36, 3.34], "O45": [10.07, 8.13, 8.19], "O46": [5.7, 10.63, 5.77], "O47": [10.46, 4.79, 0.2], "O48": [4.04, 7.93, 10.1], "O49": [5.84, 2.22, 9.77], "O50": [2.49, 10.02, 9.41], "O51": [0.55, 3.34, 7.46], "O52": [8.44, 6.0, 4.28], "O53": [2.68, 3.6, 5.96], "O54": [6.37, 9.0, 1.28], "O55": [4.45, 3.1, 7.88], "O56": [3.46, 1.0, 4.77], "O57": [0.42, 8.62, 10.13], "O58": [10.0, 2.28, 0.91], "O59": [5.52, 7.82, 3.32], "O60": [1.1, 1.72, 0.12], "O61": [11.25, 7.17, 1.14], "O62": [8.12, 10.59, 4.76], "O63": [6.15, 10.86, 3.13], "O64": [8.51, 7.96, 6.07], "O65": [1.36, 9.08, 2.39], "O66": [5.13, 0.51, 7.88], "O67": [4.7, 9.65, 8.07], "O68": [0.16, 11.23, 9.79], "O69": [-0.16, 0.5, 3.05], "O70": [0.94, 11.39, 4.85], "O71": [10.65, 9.41, 2.6], "O72": [1.41, 6.48, 6.14], "Si73": [6.69, 2.12, 11.11], "Si74": [2.58, 0.16, 5.86], "Si75": [-0.22, 8.99, 2.05], "Si76": [2.59, 9.38, 1.37], "Si77": [11.45, 6.03, 0.0], "Si78": [4.05, 4.07, 6.67], "Si79": [5.48, 10.26, 1.8], "Si80": [9.93, 8.48, 6.62], "Si81": [5.12, 0.99, 1.01], "Si82": [1.14, 10.05, 10.3], "Si83": [6.65, 11.24, 4.6], "Si84": [9.39, 3.79, 0.82], "Si85": [8.01, 1.81, 6.27], "Si86": [10.57, 10.74, 1.59], "Si87": [7.88, 6.53, 5.71], "Si88": [9.61, 0.86, 0.18], "Si89": [4.62, 10.83, 6.95], "Si90": [1.51, 4.69, 11.2], "Si91": [9.32, 11.23, 5.64], "Si92": [5.01, 7.03, 4.63], "Si93": [6.11, 7.49, 1.82], "Si94": [2.91, 6.91, 6.63], "Si95": [7.85, 5.31, 2.94], "Si96": [2.47, 2.16, 0.8], "Si97": [-0.25, 3.35, 8.85], "Si98": [0.13, 0.71, 4.62], "Si99": [1.46, 2.62, 6.36], "Si100": [9.59, 4.33, 6.61], "Si101": [5.17, 4.27, 4.07], "Si102": [5.61, 2.02, 8.21], "Si103": [-0.3, 0.79, 10.53], "Si104": [3.52, 8.88, 8.88], "Si105": [3.64, 1.73, 3.36], "Si106": [3.45, 6.96, 11.27], "Si107": [-0.07, 6.61, 6.78], "Te108": [11.22, 7.31, 8.96]}}, "gap_in_hse06_ev": 7.48, "gap_in_r2scan_ev": 6.37, "levels": [{"charges": "+2/+1", "above_valence_edge_in_hse06_ev": 0.57, "below_conduction_edge_in_hse06_ev": 6.91, "above_valence_edge_in_r2scan_ev": -0.46}, {"charges": "+1/0", "above_valence_edge_in_hse06_ev": 1.49, "below_conduction_edge_in_hse06_ev": 6.0, "above_valence_edge_in_r2scan_ev": 0.72}, {"charges": "0/−1", "above_valence_edge_in_hse06_ev": 6.1, "below_conduction_edge_in_hse06_ev": 1.38, "above_valence_edge_in_r2scan_ev": 5.19}], "vertical_levels": [{"from_charge": "+2", "to_charge": "+1", "above_valence_edge_in_hse06_ev": 2.38, "below_conduction_edge_in_hse06_ev": 5.11}, {"from_charge": "+1", "to_charge": "+2", "above_valence_edge_in_hse06_ev": -1.2, "below_conduction_edge_in_hse06_ev": 8.69, "notes_on_hse06": ["Here it lies within the valence band."]}, {"from_charge": "+1", "to_charge": "0", "above_valence_edge_in_hse06_ev": 2.79, "below_conduction_edge_in_hse06_ev": 4.7}, {"from_charge": "0", "to_charge": "+1", "above_valence_edge_in_hse06_ev": 0.42, "below_conduction_edge_in_hse06_ev": 7.07}, {"from_charge": "0", "to_charge": "−1", "above_valence_edge_in_hse06_ev": 7.67, "below_conduction_edge_in_hse06_ev": -0.19, "notes_on_hse06": ["Here it lies within the conduction band."]}, {"from_charge": "−1", "to_charge": "0", "above_valence_edge_in_hse06_ev": 4.67, "below_conduction_edge_in_hse06_ev": 2.82}], "u_by_charge_in_hse06_ev": {"+1": 0.92, "0": 4.62}, "states_in_hse06": [{"charge": "+2", "unpaired_electrons": 0, "lowest_of_the_charges_tried_at_fermi_levels": "below 0.57 eV", "formation_energy_in_r2scan_ev": 7.25, "correction_included_in_hse06_ev": 2.07, "bonds_of_the_added_Te": "O at 1.78, O at 1.80, O at 1.81, O at 1.82 Å", "other_minima": [{"uncorrected_energy_over_this_in_hse06_ev": 1.79, "unpaired_electrons": 2, "carriers": "some trapped elsewhere in the film"}], "unpaired_electrons_tried_in_either_method": [0, 2], "starts": {"HSE06": 2, "r²SCAN": 17}, "largest_force_ev_per_angstrom": 0.021, "relaxed_positions_of_atoms_that_moved_over_0.15_angstrom": {"O22": [11.32, 9.66, 0.43], "O27": [1.01, 5.94, 0.21], "O28": [11.16, 7.74, 6.0], "O32": [10.16, 6.42, 10.32], "O41": [9.53, -0.51, 1.28], "O42": [0.76, 4.06, 9.79], "O45": [9.8, 8.28, 8.19], "O47": [10.58, 4.59, 0.33], "O51": [0.41, 3.22, 7.33], "O57": [0.44, 8.64, 10.33], "O58": [9.95, 2.13, 1.03], "O61": [11.31, 7.02, 1.28], "Si75": [-0.18, 8.87, 2.14], "Si77": [11.42, 5.9, 0.15], "Si80": [9.86, 8.57, 6.48], "Si82": [1.23, 10.19, 10.4], "Si84": [9.38, 3.64, 0.9], "Si90": [1.56, 4.69, 11.05], "Te108": [11.06, 7.32, 9.05]}}, {"charge": "+1", "unpaired_electrons": 1, "carriers": "on or beside the defect", "lowest_of_the_charges_tried_at_fermi_levels": "above 0.57 eV and below 1.49 eV", "formation_energy_in_r2scan_ev": 6.79, "correction_included_in_hse06_ev": 0.58, "bonds_of_the_added_Te": "O at 1.84, O at 1.84, O at 1.90, O at 1.91 Å", "atoms_with_most_spin": [{"atom": "Te108", "spin": 0.3}, {"atom": "O57", "spin": 0.3, "from_the_added_atom_angstrom": 1.9, "bonds": "Si at 1.67, Te at 1.90 Å"}, {"atom": "O14", "spin": 0.24, "from_the_added_atom_angstrom": 1.9, "bonds": "Si at 1.66, Te at 1.91 Å"}], "unpaired_electrons_tried_in_either_method": [1], "starts": {"HSE06": 1, "r²SCAN": 12}, "largest_force_ev_per_angstrom": 0.019, "relaxed_positions_of_atoms_that_moved_over_0.15_angstrom": {"O9": [10.81, 4.9, 5.52], "O13": [10.15, 10.02, 6.33], "O14": [-0.01, 6.21, 8.1], "O15": [2.28, 10.69, 0.41], "O16": [8.46, 5.39, 6.67], "O22": [11.4, 10.04, 0.46], "O28": [11.17, 7.57, 5.66], "O32": [10.64, 6.34, 10.04], "O42": [0.54, 4.22, 10.05], "O43": [2.86, 8.17, 0.43], "O45": [10.29, 8.13, 8.06], "O50": [2.34, 9.84, 9.43], "O51": [0.7, 3.44, 7.55], "O52": [8.46, 6.12, 4.17], "O57": [0.1, 9.03, 10.62], "O60": [1.06, 1.92, 0.19], "O61": [11.2, 7.3, 1.03], "O68": [0.33, 11.48, 9.86], "O72": [1.45, 6.42, 5.92], "Si80": [10.03, 8.43, 6.45], "Si82": [1.19, 10.28, 10.47], "Si100": [9.6, 4.24, 6.46], "Si103": [-0.28, 0.95, 10.58], "Si107": [-0.07, 6.42, 6.45], "Te108": [11.71, 7.28, 8.88]}}, {"charge": "0", "unpaired_electrons": 0, "carriers": "on or beside the defect", "lowest_of_the_charges_tried_at_fermi_levels": "above 1.49 eV and below 6.10 eV", "formation_energy_in_r2scan_ev": 7.51, "bonds_of_the_added_Te": "O at 1.88, O at 1.88, O at 1.96, O at 1.98 Å", "unpaired_electrons_tried_in_either_method": [0, 2], "starts": {"HSE06": 1, "r²SCAN": 22}, "largest_force_ev_per_angstrom": 0.028, "relaxed_positions_of_atoms_that_moved_over_0.15_angstrom": {"O1": [7.05, 2.18, 7.51], "O7": [4.66, 0.8, 2.58], "O8": [8.97, 0.43, 6.88], "O9": [10.81, 4.78, 5.4], "O11": [4.4, 3.13, 3.44], "O12": [0.59, 2.27, 5.18], "O13": [10.21, 9.95, 6.2], "O14": [-0.16, 6.16, 7.99], "O15": [2.33, 10.69, 0.37], "O16": [8.46, 5.29, 6.6], "O19": [2.63, 3.85, 0.6], "O20": [10.25, 3.69, 7.82], "O22": [11.43, 10.19, 0.44], "O25": [7.1, 0.97, 5.15], "O27": [0.98, 5.91, 0.66], "O28": [11.15, 7.47, 5.48], "O29": [10.52, 0.22, 4.84], "O30": [2.35, 1.98, 2.49], "O32": [10.64, 6.37, 9.93], "O33": [2.62, 7.84, 7.73], "O36": [8.91, 2.86, 5.75], "O41": [9.57, -0.15, 1.31], "O42": [0.51, 4.25, 10.06], "O44": [6.74, 4.4, 3.41], "O45": [10.71, 8.23, 7.97], "O47": [10.31, 4.98, 0.1], "O48": [4.0, 7.83, 9.98], "O50": [2.26, 9.78, 9.42], "O51": [0.79, 3.47, 7.59], "O52": [8.49, 6.21, 4.17], "O57": [0.07, 9.0, 10.68], "O58": [10.04, 2.43, 0.79], "O60": [1.03, 1.88, 0.25], "O61": [11.13, 7.41, 0.92], "O62": [8.07, 10.45, 4.79], "O64": [8.66, 7.86, 6.26], "O68": [0.34, 11.48, 9.87], "O69": [-0.15, 0.67, 3.14], "O70": [0.84, 11.45, 4.95], "O72": [1.45, 6.34, 5.9], "Si75": [-0.25, 9.17, 1.93], "Si77": [11.37, 6.16, -0.09], "Si80": [10.18, 8.36, 6.44], "Si82": [1.11, 10.21, 10.49], "Si85": [8.01, 1.65, 6.33], "Si86": [10.6, 10.94, 1.64], "Si90": [1.42, 4.77, 11.29], "Si94": [2.89, 6.82, 6.5], "Si96": [2.43, 2.28, 0.9], "Si98": [0.06, 0.8, 4.72], "Si100": [9.63, 4.17, 6.39], "Si103": [-0.26, 0.94, 10.58], "Si104": [3.39, 8.78, 8.81], "Si107": [-0.1, 6.32, 6.4], "Te108": [11.98, 7.19, 8.89]}}, {"charge": "−1", "unpaired_electrons": 1, "carriers": "on or beside the defect", "lowest_of_the_charges_tried_at_fermi_levels": "above 6.10 eV", "formation_energy_in_r2scan_ev": 12.7, "correction_included_in_hse06_ev": 0.26, "bonds_of_the_added_Te": "O at 1.98, O at 2.03, O at 2.03, O at 2.05 Å", "atoms_with_most_spin": [{"atom": "Te108", "spin": 0.54}, {"atom": "O45", "spin": 0.14, "from_the_added_atom_angstrom": 2.1, "bonds": "Si at 1.58, Te at 2.05 Å"}], "unpaired_electrons_tried_in_either_method": [1], "starts": {"HSE06": 1, "r²SCAN": 29}, "largest_force_ev_per_angstrom": 0.027, "relaxed_positions_of_atoms_that_moved_over_0.15_angstrom": {"O8": [8.92, 0.45, 6.95], "O9": [10.8, 4.81, 5.45], "O12": [0.58, 2.26, 5.2], "O13": [10.12, 9.91, 6.43], "O14": [-0.03, 6.02, 8.06], "O15": [2.39, 10.73, 0.37], "O16": [8.44, 5.29, 6.64], "O19": [2.61, 3.83, 0.66], "O20": [10.23, 3.68, 7.86], "O22": [11.46, 10.28, 0.46], "O27": [1.0, 5.89, 0.73], "O28": [11.09, 7.48, 5.69], "O29": [10.6, 0.17, 5.04], "O32": [10.65, 6.34, 9.96], "O35": [3.75, 1.5, 0.27], "O36": [8.92, 2.87, 5.77], "O41": [9.55, -0.16, 1.26], "O42": [0.55, 4.2, 10.12], "O45": [10.25, 7.96, 8.16], "O47": [10.35, 5.0, 0.21], "O50": [2.32, 9.81, 9.45], "O51": [0.8, 3.45, 7.61], "O57": [0.12, 8.99, 10.8], "O58": [10.05, 2.41, 0.75], "O60": [1.05, 1.84, 0.23], "O61": [11.17, 7.44, 0.93], "O68": [0.35, 11.45, 9.85], "O69": [-0.28, 0.7, 3.22], "O71": [10.62, 9.54, 2.5], "O72": [1.43, 6.42, 5.9], "Si75": [-0.22, 9.21, 1.89], "Si77": [11.41, 6.18, -0.08], "Si80": [10.02, 8.3, 6.63], "Si82": [1.13, 10.2, 10.51], "Si85": [8.01, 1.67, 6.35], "Si86": [10.57, 10.95, 1.64], "Si90": [1.43, 4.77, 11.34], "Si91": [9.3, 11.09, 5.73], "Si98": [0.05, 0.78, 4.78], "Si100": [9.63, 4.19, 6.43], "Si107": [-0.11, 6.34, 6.5], "Te108": [12.04, 7.23, 8.86]}}], "notes_on_the_results": {"warnings": ["HSE06 often shares a hole between two O in silica, as at five of our six sites of Al there, where spin resonance finds it on one."]}}